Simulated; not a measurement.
{"material": "amorphous SiO₂/largely crystalline HfO₂ with an oxide layer of 50% Be and 50% Cs", "family": "dipole layers between amorphous silica and largely crystalline hafnia", "design": {"dopant": "Cs", "codopant": "Be", "share": 50}, "added_cations_1e14_per_cm2": {"Be": 3.63, "Cs": 3.63}, "method": "Learned potentials made this structure. NEP89 quenched the two films, and PET-MAD relaxed them, and then, with every mass set to 25 u, melted the middle of the stack at 5000 K, held it at 3200 K for 4.5 ps, cooled it to 1400 K in 9 ps and then to 100 K, and relaxed it. r²SCAN at 500 eV (PAW, Γ point, dipole correction) then relaxed it for up to 12 steps, towards 0.12 eV/Å. Atoms tagged 0 stayed where the potentials put them, and those tagged 2 moved as one body. The undoped stacks' and crystalline oxides' values were calculated beforehand in the DFT code, with the same PAW files. A threshold shift is the vacuum step of a blank, which is the same stack with a layer of HfO₂, less this stack's.", "check_against_measurements": "This method missed its check: for six elements, differences between mean shifts were 0.32 V off, where 0.25 was allowed and predicting no change gives 0.44. That supports a large change's direction, and not its size. The other quantities are unchecked. No measured shift was compared for Be. No measured shift was compared for Cs.", "limits": "There is no silicon channel, gate metal or fixed charge, and the layer was put at the interface by hand. The potentials have no explicit long-range electrostatics. PET-MAD's energies favour large dipoles more than r²SCAN's do, so it probably exaggerates differences between layers. The slab's free faces can set its gap. The melt's height is fixed by an assumed volume for each oxide, which the added thickness mostly repeats.", "note": "This is one small glass. Its step scatters from glass to glass by 0.6 to 1.2 V, depending on the layer, so only the mean of many is a prediction. A state's shares are as the DFT code divides it among the atoms, and another division would give other shares.", "zero_of_the_shifts": "The blank only adds HfO₂ to HfO₂, which should shift nothing, yet its vacuum step lies 0.26 ± 0.05 V from that of the stack with no layer, for an unknown cause. So the zero of these shifts is unsure by about that much, and those from the blank were mostly more negative than the measured ones.", "threshold_shift_of_all_cells_V": {"mean": -1.373, "standard_error": 0.101, "cells": 124, "mean_from_the_stack_with_no_layer": -1.105}, "r2SCAN": {"vacuum_step_hafnia_less_silica_eV": 0.687, "slab_gap_eV": 3.149, "highest_filled_state_shares": {"O": 0.91, "Si": 0.0, "Hf": 0.06, "Cs": 0.03, "Be": 0.0}, "lowest_empty_state_shares": {"O": 0.71, "Si": 0.22, "Hf": 0.01, "Cs": 0.04, "Be": 0.01}, "threshold_shift_V": -1.976, "largest_force_left_eV_per_angstrom": 0.078, "dopants": {"Be": {"effective_coordination_number": 2.84, "oxygen_bond_angstrom": 1.543, "share_of_its_oxygens_on_Si": 0.25, "share_of_its_oxygens_on_Hf": 0.5}, "Cs": {"effective_coordination_number": 5.13, "oxygen_bond_angstrom": 3.082, "share_of_its_oxygens_on_Si": 0.3, "share_of_its_oxygens_on_Hf": 0.6}}, "Si_O_Si_bridges": 48, "oxygens_on_one_Si": 1, "O_O_bonds": 0}, "structure_from_the_learned_potentials": {"cell_angstrom": [10.5, 10.5, 29.0], "elements": "O O O Si O Si Si Si Si O O O Si O O Si O O Si O Si O O Si O Si O Si O Si O O O O O Si O O Si O Si O O O O O O Si O O O O O O O Si O Si Si Si Si O Si O O O O O Si O O O O Hf O Hf Hf O O O O O O O O O Hf Hf O O O Hf O Hf O O O O Hf O Hf O O O Hf O Hf Hf O O O O Hf Hf Hf O Hf Hf O Hf O O O Hf Hf Hf O O O Hf O Hf O O O O O O O O Hf O O O Cs Cs Be Be Cs Be O O O O Cs Be O O", "tags": "10100111100101111100001100001000111111010101001000010001111010110101010022122122122221112121112222212211211121221221111211112212122111212111122211111111111111", "positions_angstrom": [[2.886, 5.274, 10.112], [8.64, 5.703, 7.518], [2.188, 9.792, 9.183], [5.654, 4.928, 6.708], [6.681, 10.021, 8.818], [5.995, 0.972, 9.131], [0.579, 4.162, 11.773], [2.54, 6.297, 11.329], [1.619, 4.81, 9.178], [6.353, 4.644, 8.155], [8.553, 8.902, 7.4], [1.064, 2.697, 12.254], [1.719, 0.686, 8.499], [8.304, 0.832, 11.975], [8.014, 6.184, 11.864], [9.305, 10.193, 11.347], [4.566, 0.618, 9.885], [0.306, 0.16, 11.728], [2.967, 1.622, 5.93], [2.766, 3.223, 5.619], [8.082, 9.222, 8.897], [2.188, 3.916, 7.988], [7.858, 7.822, 9.713], [1.361, 1.344, 11.381], [8.873, 7.211, 5.371], [7.969, 4.474, 8.365], [9.904, 9.843, 5.359], [2.728, 4.519, 6.572], [9.571, 4.268, 12.305], [0.227, 0.651, 5.9], [0.451, 7.987, 6.74], [4.494, 1.259, 5.436], [7.058, 3.629, 11.962], [9.17, 10.093, 9.74], [8.394, 4.518, 9.894], [2.79, 8.319, 9.347], [1.371, 1.613, 9.785], [6.266, 7.972, 11.803], [8.563, 2.838, 5.977], [2.826, 0.987, 11.905], [8.208, 5.837, 5.947], [6.818, 1.814, 10.239], [2.876, 1.287, 7.524], [5.388, 1.373, 12.281], [8.455, 3.114, 7.591], [5.592, 3.574, 5.843], [1.496, 5.445, 12.28], [9.53, 8.482, 6.186], [0.432, 0.506, 7.516], [6.58, 5.996, 5.9], [1.726, 0.815, 5.238], [1.925, 7.622, 10.585], [4.114, 5.325, 6.834], [0.811, 6.047, 8.527], [7.326, 1.817, 5.562], [7.775, 7.669, 11.32], [4.288, 9.506, 12.097], [4.298, 0.519, 11.476], [4.715, 8.097, 11.447], [1.43, 6.865, 7.275], [6.902, 1.973, 11.992], [1.761, 5.754, 6.124], [8.203, 4.627, 11.484], [0.568, 4.122, 10.168], [8.563, 4.352, 5.291], [3.872, 6.836, 12.107], [5.712, 1.647, 7.675], [4.334, 8.178, 9.869], [5.797, 2.002, 6.104], [8.843, 8.738, 11.952], [2.737, 7.598, 7.905], [9.898, 2.016, 5.596], [8.178, 3.079, 21.949], [9.652, 10.078, 23.333], [1.533, 6.546, 18.025], [9.654, 3.078, 23.334], [1.815, 8.328, 22.23], [9.548, 8.488, 19.504], [0.448, 4.826, 23.701], [2.928, 6.578, 21.946], [4.249, 1.314, 20.069], [5.649, 6.58, 21.752], [8.507, 1.329, 23.762], [3.256, 4.828, 23.76], [8.176, 6.581, 21.95], [1.504, 1.34, 20.154], [5.39, 3.06, 19.649], [2.907, 8.347, 18.051], [0.447, 8.329, 23.704], [4.317, 8.358, 19.743], [5.648, 10.078, 21.752], [5.45, 10.051, 19.637], [1.606, 2.981, 18.136], [0.226, 6.581, 19.558], [0.401, 3.077, 21.746], [5.696, 1.328, 23.709], [2.93, 3.078, 21.945], [8.507, 8.33, 23.762], [4.402, 3.077, 23.336], [1.534, 10.166, 18.092], [7.065, 1.33, 22.237], [3.254, 1.329, 23.759], [6.812, 8.261, 20.081], [8.642, 9.109, 16.596], [7.067, 4.829, 22.236], [5.479, 2.717, 15.546], [5.378, 6.606, 19.596], [0.324, 10.031, 19.668], [0.399, 10.077, 21.747], [6.784, 4.869, 20.141], [0.399, 6.579, 21.747], [8.508, 4.831, 23.761], [8.005, 8.232, 18.239], [7.063, 8.33, 22.239], [1.817, 4.827, 22.23], [4.093, 10.216, 18.049], [2.841, 4.917, 18.183], [2.875, 1.277, 18.606], [9.274, 3.252, 18.014], [4.399, 10.078, 23.337], [1.532, 8.29, 20.07], [4.264, 4.76, 19.69], [6.778, 3.254, 18.16], [8.098, 4.88, 18.581], [1.816, 1.329, 22.23], [9.652, 6.579, 23.333], [9.282, 6.469, 18.021], [5.696, 4.828, 23.706], [7.761, 1.238, 16.222], [4.4, 6.577, 23.336], [5.651, 3.078, 21.752], [7.882, 1.529, 18.243], [3.369, 4.396, 16.342], [7.31, 1.896, 13.724], [3.254, 8.328, 23.758], [9.578, 1.112, 19.29], [0.447, 1.329, 23.701], [6.962, 10.111, 18.293], [1.515, 4.817, 20.01], [2.985, 8.364, 16.173], [0.191, 3.1, 19.564], [2.927, 10.079, 21.946], [8.176, 10.079, 21.949], [5.695, 8.328, 23.711], [5.062, 6.41, 15.251], [0.26, 2.81, 15.494], [8.443, 0.887, 13.596], [4.447, 3.283, 16.461], [0.338, 7.828, 15.18], [8.569, 10.394, 15.77], [4.205, 2.688, 17.942], [6.767, 6.54, 18.058], [6.81, 1.438, 20.064], [9.306, 0.097, 14.453], [4.174, 0.082, 15.061], [6.773, 2.071, 15.226], [4.065, 6.586, 18.017], [9.529, 4.841, 19.982]]}, "structure_after_r2SCAN": {"cell_angstrom": [10.5, 10.5, 29.0], "elements": "O O O Si O Si Si Si Si O O O Si O O Si O O Si O Si O O Si O Si O Si O Si O O O O O Si O O Si O Si O O O O O O Si O O O O O O O Si O Si Si Si Si O Si O O O O O Si O O O O Hf O Hf Hf O O O O O O O O O Hf Hf O O O Hf O Hf O O O O Hf O Hf O O O Hf O Hf Hf O O O O Hf Hf Hf O Hf Hf O Hf O O O Hf Hf Hf O O O Hf O Hf O O O O O O O O Hf O O O Cs Cs Be Be Cs Be O O O O Cs Be O O", "tags": "10100111100101111100001100001000111111010101001000010001111010110101010022122122122221112121112222212211211121221221111211112212122111212111122211111111111111", "positions_angstrom": [[2.886, 5.28, 10.108], [8.64, 5.703, 7.518], [2.176, 9.788, 9.166], [5.654, 4.928, 6.708], [6.681, 10.021, 8.818], [5.989, 0.97, 9.139], [0.537, 4.186, 11.768], [2.534, 6.3, 11.33], [1.62, 4.811, 9.184], [6.353, 4.644, 8.155], [8.553, 8.902, 7.4], [0.967, 2.704, 12.241], [1.719, 0.686, 8.499], [8.351, 0.932, 11.953], [7.928, 6.235, 11.86], [9.302, 10.239, 11.35], [4.566, 0.625, 9.897], [0.326, 0.153, 11.708], [2.967, 1.622, 5.93], [2.766, 3.223, 5.619], [8.082, 9.222, 8.897], [2.188, 3.916, 7.988], [7.853, 7.832, 9.716], [1.35, 1.371, 11.379], [8.873, 7.211, 5.371], [7.969, 4.474, 8.365], [9.904, 9.843, 5.359], [2.728, 4.519, 6.572], [9.532, 4.356, 12.289], [0.227, 0.651, 5.9], [0.451, 7.987, 6.74], [4.494, 1.259, 5.436], [7.002, 3.682, 11.886], [9.159, 10.107, 9.739], [8.402, 4.567, 9.884], [2.782, 8.32, 9.349], [1.359, 1.62, 9.771], [6.233, 8.091, 11.789], [8.563, 2.838, 5.977], [2.838, 1.111, 11.883], [8.208, 5.837, 5.947], [6.824, 1.832, 10.216], [2.876, 1.287, 7.524], [5.43, 1.344, 12.28], [8.455, 3.114, 7.591], [5.592, 3.574, 5.843], [1.481, 5.452, 12.264], [9.53, 8.482, 6.186], [0.432, 0.506, 7.516], [6.58, 5.996, 5.9], [1.726, 0.815, 5.238], [1.912, 7.617, 10.572], [4.114, 5.325, 6.834], [0.811, 6.047, 8.527], [7.326, 1.817, 5.562], [7.736, 7.728, 11.328], [4.182, 9.534, 12.098], [4.285, 0.551, 11.496], [4.672, 8.145, 11.456], [1.43, 6.865, 7.275], [6.905, 2.022, 11.973], [1.761, 5.754, 6.124], [8.161, 4.687, 11.473], [0.558, 4.13, 10.161], [8.563, 4.352, 5.291], [3.862, 6.856, 12.097], [5.712, 1.647, 7.675], [4.323, 8.202, 9.868], [5.797, 2.002, 6.104], [8.8, 8.798, 11.957], [2.737, 7.598, 7.905], [9.898, 2.016, 5.596], [8.007, 3.222, 21.902], [9.48, 10.221, 23.287], [1.372, 6.698, 17.956], [9.482, 3.221, 23.287], [1.643, 8.471, 22.184], [9.4, 8.659, 19.399], [0.276, 4.969, 23.655], [2.756, 6.721, 21.899], [4.091, 1.447, 20.042], [5.477, 6.723, 21.705], [8.335, 1.472, 23.716], [3.084, 4.971, 23.713], [8.005, 6.724, 21.903], [1.349, 1.484, 20.1], [5.25, 3.178, 19.596], [2.772, 8.492, 18.014], [0.276, 8.472, 23.658], [4.167, 8.484, 19.709], [5.476, 10.221, 21.706], [5.31, 10.178, 19.6], [1.515, 3.131, 18.118], [0.073, 6.738, 19.508], [0.23, 3.22, 21.699], [5.524, 1.47, 23.662], [2.758, 3.221, 21.899], [8.336, 8.473, 23.716], [4.23, 3.22, 23.289], [1.395, 10.306, 18.044], [6.894, 1.472, 22.191], [3.083, 1.472, 23.712], [6.663, 8.402, 20.01], [8.406, 9.187, 16.467], [6.895, 4.972, 22.189], [5.457, 2.946, 15.464], [5.23, 6.731, 19.55], [0.185, 10.18, 19.627], [0.227, 10.22, 21.7], [6.618, 5.01, 20.087], [0.228, 6.722, 21.7], [8.337, 4.974, 23.715], [7.845, 8.359, 18.175], [6.892, 8.472, 22.192], [1.645, 4.969, 22.184], [3.964, 10.328, 18.023], [2.678, 5.077, 18.141], [2.752, 1.4, 18.566], [9.162, 3.4, 17.966], [4.227, 10.22, 23.29], [1.372, 8.429, 20.013], [4.106, 4.861, 19.604], [6.659, 3.389, 18.116], [7.963, 5.014, 18.552], [1.644, 1.471, 22.183], [9.481, 6.722, 23.287], [9.131, 6.613, 17.981], [5.525, 4.97, 23.66], [7.679, 1.37, 16.161], [4.228, 6.72, 23.29], [5.48, 3.22, 21.705], [7.749, 1.666, 18.205], [3.26, 4.483, 16.325], [7.322, 2.023, 13.681], [3.083, 8.471, 23.711], [9.434, 1.246, 19.227], [0.276, 1.472, 23.655], [6.809, 10.255, 18.221], [1.359, 4.98, 19.944], [2.909, 8.514, 16.131], [0.063, 3.249, 19.522], [2.755, 10.221, 21.9], [8.004, 10.222, 21.903], [5.524, 8.471, 23.664], [4.965, 6.415, 15.256], [0.314, 2.855, 15.512], [8.479, 1.04, 13.59], [4.369, 3.381, 16.418], [0.255, 7.996, 15.16], [8.474, 10.517, 15.723], [4.15, 2.699, 17.844], [6.613, 6.671, 18.0], [6.663, 1.565, 20.006], [9.294, 0.21, 14.444], [4.813, -0.129, 15.29], [6.739, 2.263, 15.179], [3.917, 6.722, 17.975], [9.378, 4.986, 19.948]]}, "run_times": ["melt and quench of 2 cells with the learned potential PET-MAD, 64 runs (158 atoms): 2,095 to 4,221 s each on 4 vCPUs (AMD EPYC, Intel Xeon).", "r²SCAN relaxation, 125 runs (158 atoms): 93 to 1,151 s each on 16 vCPUs (AMD EPYC, Intel Xeon).", "HSE06 single point, 4 runs (158 atoms): 336 to 896 s each on 16 vCPUs (AMD EPYC, Intel Xeon)."]}